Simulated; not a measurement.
{"formula": "BaCuN", "space_group": "C2/c", "property": "Seebeck coefficient against doping and temperature", "of": {"carriers": "holes"}, "method": {"name": "Boltzmann equation at a constant relaxation time, on r²SCAN's bands with spin–orbit coupling", "program": "The DFT code and BoltzTraP2 26.3.1", "known_error": "In our tests on six undoped semimetals at 300 K, it had the wrong sign in four, and missed the measured coefficients by 9 to 177 μV/K. In later tests with the DFT code on ScAs and WSi₂, whose bands overlap by over 1 eV, it had the right signs, and missed their small coefficients by up to 7 μV/K. In our tests on 18 doped crystals with gaps under 1 eV in r²SCAN, it missed 76 measured coefficients by 24 μV/K in the median, and nine in ten by under 100. Our checks add no k-points between the lines that a note describes, so a value can occasionally be off by several times what they show, above all where many bands cross near an edge, as in a supercell."}, "notes": ["The undoped values hang on the gap, and the coefficient above all on the assumption that electrons and holes have the same relaxation time.", "Each mass is that of one parabolic band with as many holes and the same conductivity or Seebeck coefficient. Those are of the holes alone, and count the undoped crystal's own among them.", "The values without an axis are for grains of all orientations side by side. In so low a symmetry the axes are the conductivity's principal ones, which are found anew at each doping and temperature.", "While one sign of carrier conducts, the coefficient depends on how the relaxation time changes with energy, and not on its length. The second set of values has scattering in proportion to the density of states, which in doped crystals missed measurements by more, nearly always falling short, and sometimes had the wrong sign.", "Doping only moves the Fermi level in the static crystal's bands, which is crude at 10²¹ per cm³. Phonon drag and polarons are left out, and whether the crystal can be so doped or so heated isn't calculated."], "caution": "Some of these results are doubtful; see the notes after them.", "structure": {"cell": {"a": 14.402, "b": 5.574, "c": 9.494, "beta": 102.79}, "sites": [["Ba", "4e", 0, 0.2827, 0.25], ["Ba", "8f", 0.1684, 0.2383, 0.6292], ["Cu", "4c", 0.25, 0.25, 0], ["Cu", "8f", 0.0743, 0.2315, 0.9413], ["N", "4a", 0, 0, 0], ["N", "8f", 0.1587, 0.457, 0.8942]], "relaxed_in": "r²SCAN", "starting_structure": "a measured one from the Crystallography Open Database"}, "values": {"net_doping_per_cm3": [1e+18, 1e+19, 1e+20, 1e+21], "seebeck_coefficient_microvolt_per_K": {"300 K": [-42, -14, 101, 54], "600 K": [-63, -56, 22, 92], "900 K": [-76, -73, -42, 98]}, "seebeck_coefficient_with_scattering_by_density_of_states_microvolt_per_K": {"300 K": [-124, -128, -65, -7], "600 K": [-102, -106, -130, -58], "900 K": [-87, -89, -108, -137]}, "seebeck_coefficient_by_axis_microvolt_per_K": {"best conducting": {"300 K": [-43, -15, 100, 41], "600 K": [-61, -55, 21, 111], "900 K": [-62, -60, -29, 122]}, "second": {"300 K": [-41, -16, 92, 62], "600 K": [-64, -58, 12, 58], "900 K": [-86, -84, -58, 50]}, "third": {"300 K": [-39, -8, 120, 64], "600 K": [-63, -55, 41, 105], "900 K": [-84, -81, -40, 112]}}, "conductivity_over_relaxation_time_1e18_per_ohm_m_s": {"300 K": [1.8, 1.7, 2.6, 11], "600 K": [4.1, 4.0, 3.6, 9.7], "900 K": [6.8, 6.7, 5.9, 8.7]}, "conductivity_over_relaxation_time_by_axis_1e18_per_ohm_m_s": {"best conducting": {"300 K": [2.4, 2.3, 3.6, 14], "600 K": [5.4, 5.2, 4.7, 12], "900 K": [8.6, 8.5, 7.5, 12]}, "second": {"300 K": [1.9, 1.8, 2.8, 11], "600 K": [4.4, 4.3, 3.9, 9.4], "900 K": [7.4, 7.2, 6.2, 7.7]}, "third": {"300 K": [0.96, 0.92, 1.5, 8.5], "600 K": [2.5, 2.4, 2.2, 7.4], "900 K": [4.5, 4.5, 3.9, 6.5]}}, "undoped_seebeck_coefficient_microvolt_per_K": {"300 K": -44, "600 K": -63, "900 K": -76}, "undoped_seebeck_coefficient_with_scattering_by_density_of_states_microvolt_per_K": {"300 K": -123, "600 K": -101, "900 K": -87}, "undoped_seebeck_coefficient_by_axis_microvolt_per_K": {"best conducting": {"300 K": -45, "600 K": -62, "900 K": -63}, "second": {"300 K": -44, "600 K": -65, "900 K": -86}, "third": {"300 K": -43, "600 K": -64, "900 K": -85}}, "undoped_conductivity_over_relaxation_time_1e18_per_ohm_m_s": {"300 K": 1.8, "600 K": 4.1, "900 K": 6.9}, "undoped_conductivity_over_relaxation_time_by_axis_1e18_per_ohm_m_s": {"best conducting": {"300 K": 2.4, "600 K": 5.4, "900 K": 8.6}, "second": {"300 K": 1.9, "600 K": 4.5, "900 K": 7.4}, "third": {"300 K": 0.97, "600 K": 2.5, "900 K": 4.6}}, "undoped_carriers_of_each_sign_per_cm3": {"300 K": 1.7e+19, "600 K": 4.7e+19, "900 K": 9.2e+19}, "fermi_level_below_the_valence_band_top_eV": {"300 K": [-0.02, -0.01, 0.04, 0.18], "600 K": [-0.06, -0.05, -0.01, 0.15], "900 K": [-0.11, -0.1, -0.06, 0.11]}, "conductivity_mass_in_electron_masses": {"300 K": [0.95, 0.97, 1.2, 2.5], "600 K": [1.7, 1.7, 1.8, 2.9], "900 K": [2.6, 2.6, 2.7, 3.6]}, "seebeck_mass_in_electron_masses": {"300 K": [1.1, 1.1, 1.2, 1.8], "600 K": [1.4, 1.4, 1.5, 1.8], "900 K": [1.7, 1.7, 1.7, 1.8]}, "highest_power_factor_over_relaxation_time_1e10_W_per_m_K2_s": {"300 K": 3.3, "600 K": 8.3, "900 K": 8.4}, "doping_at_that_power_factor_per_cm3": {"300 K": 2e+20, "600 K": 1e+21, "900 K": 1e+21}, "seebeck_coefficient_at_that_power_factor_microvolt_per_K": {"300 K": 88, "600 K": 94, "900 K": 98}, "with_a_coefficient_of_at_least_100_microvolt_per_K": {"highest_power_factor_over_relaxation_time_1e10_W_per_m_K2_s": {"300 K": null, "600 K": 8.1}, "doping_at_that_power_factor_per_cm3": {"300 K": null, "600 K": 7e+20}, "seebeck_coefficient_at_that_power_factor_microvolt_per_K": {"300 K": null, "600 K": 101}}, "gap_of_these_bands_eV": 0.0}, "ground_state": {"method": "r²SCAN", "program": "dft", "energy_above_hull_meV_per_atom": 0, "magnetic_order": "none"}, "notes_on_the_results": {"notes": ["The undoped crystal's own electrons and holes change the coefficient by 10 μV/K or more up to 10²⁰ per cm³ at 300 K, up to 10²⁰ at 600 K and up to 10²¹ at 900 K, and the second set's often at heavier doping and lower temperature too. Those values, of which some even have their sign reversed, hang on the gap, and on giving electrons and holes the same relaxation time. r²SCAN can close a real gap. HSE06 gives these bands a gap of 0.55 eV.", "The bands have next to no gap or overlap, against a gap or overlap of under 0.05 eV without spin–orbit coupling. A narrow gap or an overlap can change much with the method, and these results with it.", "Within 0.3 eV of their top, the valence bands have maxima at a point near k = (0.81, 0, 0.06) (2 valleys) and at the zone-boundary point k = (1, 0, 0) (one valley, 0.20 eV lower). Here k is in the reciprocal axes of the conventional cell. Valleys with a barrier of under 15 meV between them count as one. Where two bands cross, the interpolation can make the crossing look like a valley.", "The sums count the calculated bands' states within 1.2 eV of the band edges, with BoltzTraP2's limit on the Fermi function's argument (fd._FD_XMAX) set to 60. For the second set, our script finds the mean squared velocity at each energy in bins of 0.005 meV, on up to eight randomly shifted k-meshes.", "BoltzTraP2 interpolated the bands from 841 k-points that symmetry leaves distinct, and misses further points near the edges by about 1 meV. The crystal's lattice planes lie up to 9.3 Å apart, so each k-point near a band edge was put on a line of 16 across the zone, at right angles to those planes. As a check, the sums were repeated with lines of half as many, and with a Fourier series that is smoother from one line to the next, and on a coarser mesh of the interpolated bands, each time with other random shifts. That changes the given tables of Seebeck coefficients and conductivities by 4% or less, with a coefficient's size taken as at least 86 μV/K and at most 500. Any that it changes by over 5%, or doesn't give, is null, as is an axis's coefficient wherever its conductivity is. So is any mass or power factor that rests on one, or itself changes by over 10%, or whose best doping isn't settled.", "If the real crystal has a gap, even HSE06 may leave it too narrow or closed, since the structure was relaxed without one, which can move the bonds that set it.", "The highest power factor is sought among the dopings of 10¹⁷ to 10²¹ per cm³ that give the coefficient the carriers' own sign, and leave the Fermi level within 0.5 eV of the gap. At 900 K it is still rising at one of those limits. At 300, 600 and 900 K its coefficient is under 100 μV/K in size, so the carriers' own conduction of heat would leave a poor thermoelectric.", "The remaining notes are on the crystal's structure and ground state.", "The ground state's bands, in r²SCAN, touch or overlap only slightly, and that functional can close a real gap."]}, "run_times": {"this_property": ["r²SCAN+SOC single point with band energies, 4 runs (18 atoms, 162 k-points): from 59 s (bands at 39 k-points) to 76 s (bands at 78 k-points) on 16 vCPUs (AMD EPYC), summing to 4.5 min.", "r²SCAN+SOC single point with band energies, 4 runs (18 atoms, 162 k-points): from 2.3 min (bands at 174 k-points) to 4.5 min (bands at 173 k-points) on 16 vCPUs (Intel Xeon), summing to 13 min.", "BoltzTraP2, band interpolation and Boltzmann transport, 4 runs (18 atoms, 11 bands): from 28 s to 58 s (both of those: 841 irreducible k-points) on 4 vCPUs (AMD EPYC), summing to 2.5 min.", "BoltzTraP2, band interpolation and search for valleys (18 atoms, 11 bands, 153 irreducible k-points): 8 s on 4 vCPUs (AMD EPYC).", "Together these used 4.9 vCPU-hours."]}}